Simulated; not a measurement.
{"formula": "Co5Sn7", "space_group": "I4mm", "property": "electric field gradients and quadrupole couplings", "method": {"name": "r²SCAN", "program": "dft", "known_error": "In our tests on 74 crystals, none a known magnet or with a U, 83 quadrupole couplings lay typically 10% from the measured ones, but small ones can be far off, and in four salts with nearly degenerate d orbitals Fe's Mössbauer splittings were mostly 1.6 to 3 times too large."}, "notes": ["The gradients are for atoms at rest. Vzz is the tensor's principal value of largest size. A coupling is the size of eQVzz/h, for the isotope's tabulated quadrupole moment Q (Stone, IAEA, INDC(NDS)-0833, 2021). A site's number counts its element's sites in the structure's order.", "Spin–orbit coupling is left out, which can move the gradients at and beside Sn. In our tests it moved some heavy elements' by next to nothing, and Bi's in Bi₂Se₃ by over half.", "The gradients are those of the magnetic state, whose order, uneven filling of the orbitals or slight distortion can give a site a gradient or an asymmetry that the structure's symmetry forbids. Where it makes a site's atoms differ, the largest is given. An NQR line leaves out the hyperfine field of that order, which would split it.", "The remaining notes are on the crystal's structure and ground state.", "r²SCAN puts the magnetic metals Cr, Fe and Co too low in energy beside many of their compounds, so one that has been made can seem unstable, most of all where that element is among its competing phases. r²SCAN puts grey tin, the reference for Sn, about 0.1 eV per atom too far below white tin, the metal (against the real difference in Mehl et al., arXiv:2010.07168). So a metal's formation energy can be about 0.1 eV too high for each Sn atom, as our fit to measured intermetallics also finds, with a wide scatter. That changes its energy above the hull only where elemental Sn is a competing phase.", "r²SCAN can give a metal moments that are too large, or that the real one lacks, and can choose the wrong order."], "caution": "Some of these results are doubtful; see the notes after them.", "values": {"sites": {"Co1": {"Vzz_1e21_V_per_m2": -1.44, "asymmetry": 0.0, "Vzz_axis": "along c (towards a neighbouring Sn)", "isotope": "59Co", "quadrupole_coupling_size_MHz": 14.6, "highest_NQR_line_MHz": 3.12}, "Co2": {"Vzz_1e21_V_per_m2": -1.06, "asymmetry": 0.28, "Vzz_axis": "towards a neighbouring Sn", "isotope": "59Co", "quadrupole_coupling_size_MHz": 10.7, "highest_NQR_line_MHz": 2.28}, "Sn1": {"Vzz_1e21_V_per_m2": -21.7, "asymmetry": 0.0}, "Sn2": {"Vzz_1e21_V_per_m2": -8.49, "asymmetry": 0.37}, "Sn3": {"Vzz_1e21_V_per_m2": -22.7, "asymmetry": 0.41}}}, "structure": {"cell": {"a": 8.245, "c": 6.248}, "sites": [["Co", "2a", 0, 0, 0], ["Co", "8d", 0.2335, 0, 0.3111], ["Sn", "2a", 0, 0, 0.5974], ["Sn", "4b", 0, 0.5, 0.0859], ["Sn", "8c", 0.2142, 0.2142, 0.986]], "relaxed_in": "r²SCAN", "starting_structure": "a calculated one from the Alexandria database"}, "ground_state": {"method": "r²SCAN", "program": "dft", "energy_above_hull_meV_per_atom": 80, "magnetic_order": "antiferromagnetic"}, "notes_on_the_results": {"notes": ["By Löwdin's projections, Co1's d orbitals hold 8.07 electrons, and dxy + dx²−y² − (dxz + dyz)/2 − dz² is −0.02, with z along the axis of Vzz; Co2's d orbitals hold 8.03 electrons, and dxy + dx²−y² − (dxz + dyz)/2 − dz² is −0.02, with z along the axis of Vzz. These counts move charge from anions to cations, so they compare only between sites with like neighbours, and to about 0.03 electron. A positive imbalance makes Vzz more positive, but uneven p orbitals, which aren't counted, often outweigh it.", "At Sn1, Sn2 and Sn3, a coarser mesh of k-points may change the gradient by up to a quarter, or by 0.04 × 10²¹ V/m² where it is small."]}, "run_times": {"this_property": ["r²SCAN single point with electric field gradients, 2 runs (24 atoms, spin-polarised): 1.7 min (200 k-points) and 2.5 min (432 k-points) on 16 vCPUs (AMD EPYC).", "r²SCAN single point (24 atoms, 256 k-points, spin-polarised): 2.2 min on 16 vCPUs (AMD EPYC).", "Together these used 1.7 vCPU-hours."]}}